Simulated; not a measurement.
{"formula": "Ca3Cr2O7", "space_group": "I4/mmm", "property": "orbital make-up of the electronic states", "method": {"name": "r²SCAN+U (U = 1 eV on Cr), with Löwdin's projections of the states", "program": "our DFT code", "known_error": "In our tests on eleven compounds of Cr to Ni, VASP's U, which acts on other orbitals than our DFT code's, gave the d states 1 to 9 points more of the valence edge, in one made the lowest empty state another band's, and moved the d states' centre up by up to 0.4 eV and the anion's p down by up to 0.6 in the five where those were compared, while another choice of orbitals often changes a share by 10 to 60% of itself."}, "notes": ["Our DFT code projects the states on free atoms' orbitals, made orthogonal by Löwdin's method, and our own script averages over energy, so counts and shares are approximate.", "A shell's centre is the mean energy of the middle 80% of its filled states, over all its element's atoms, and its marks are the means around their 10% and 90% points. Its count includes its share of the bonds, so a formally empty shell has one too.", "What a shell has below the lowest energy that is counted, as in the 2s bands of N, O and F, is left out, so its count can be short.", "Energies are from the valence-band top, and states are counted down to −12 eV. A shell may have gaps between its marks, so its centre is a mean and needn't be a level. Weight in a distant band can pull a mark far out, and the centre too.", "The U lowers the filled states of the shell that it acts on and raises the empty ones, so these figures depend on its size.", "The shares of the highest filled and the lowest empty state are means over any states that are degenerate with them. Those within 0.3 eV can differ, since a flatter band nearby can outweigh that state.", "The rest of the states lies in shells that aren't named, such as most elements' outer s, or in no orbital, as between the atoms. Most metals' empty p shells aren't projected on, so their neighbours' counts and shares take in part of that weight.", "The empty d shell of Ca is projected on for the shares, and not for the counts.", "The d shell of Ca is wide enough to take in part of the neighbours' states, so its weight in the filled states can be too high.", "The remaining notes are on the crystal's structure and ground state.", "r²SCAN+U can choose the wrong magnetic order, or give one to a crystal that really has none."], "caution": "The crystal's structure or ground state is in some doubt; see the notes after the results.", "values": {"filled_shells": {"Cr 3d": {"electrons_per_atom": 4.0, "centre_eV": -3.65, "lower_mark_eV": -5.7, "upper_mark_eV": -0.4}, "O 2p": {"electrons_per_atom": 5.1, "centre_eV": -3.15, "lower_mark_eV": -5.5, "upper_mark_eV": -1.1}}, "shares_within_0.3_eV_of_the_valence_band_top_percent": {"O 2p": 48, "Cr 3d": 46, "Ca 3d": 3, "the rest": 3}, "shares_within_0.3_eV_of_the_conduction_band_bottom_percent": {"Cr 3d": 62, "O 2p": 31, "Ca 3d": 3, "the rest": 4}, "shares_of_the_highest_filled_state_percent": {"O 2p": 50, "Cr 3d": 45, "Ca 3d": 2, "the rest": 3}, "shares_of_the_lowest_empty_state_percent": {"Cr 3d": 64, "O 2p": 26, "Ca 3d": 3, "the rest": 6}}, "structure": {"cell": {"a": 3.781, "c": 18.906}, "sites": [["Ca", "2a", 0, 0, 0], ["Ca", "4e", 0, 0, 0.1821], ["Cr", "4e", 0, 0, 0.401], ["O", "2b", 0, 0, 0.5], ["O", "4e", 0, 0, 0.3024], ["O", "8g", 0, 0.5, 0.0973]], "relaxed_in": "r²SCAN+U (U = 1 eV on Cr)", "starting_structure": "a guess, made by putting other elements into a known structure and scaling its cell"}, "ground_state": {"method": "r²SCAN+U", "program": "our DFT code", "energy_above_hull_meV_per_atom": 56, "magnetic_order": "antiferromagnetic", "kind_of_order_is_decided_in_this_method": false}, "notes_on_the_results": {"notes": ["The remaining notes are on the crystal's structure and ground state.", "Another structure of this formula, one from Alexandria in space group Cmc2_1, lies 21 meV per atom below the crystal.", "The magnetic order is undecided, since a last start reached a state below the one that is given, and no other orders were tried there.", "Relaxed from bonds that are long and short in turn from ion to ion, which the starting structure's symmetry forbids, the crystal reaches a state with parallel spins that lies 61 meV per Cr below the state that is given, with a gap of about 0.5 eV. That shifts atoms by up to 0.36 Å, and the gain includes any tilts or other moves that come with it. So it would distort, and the values are the undistorted crystal's.", "The electrons with a U may settle in several states, and this is the lowest that a search found in this cell.", "In our tests on oxides of tetravalent or pentavalent Cr, so narrow a gap in r²SCAN with a U was typically a quarter of HSE06's. So it may be several times too narrow, though the only one that we could set against measurement was too wide."]}, "run_times": {"this_property": ["Our DFT code, r²SCAN+U single point with density of states, 2 runs (24 atoms, 6×6×6 k-mesh, 11×11×11 k-mesh for the density of states, spin-polarised): 2.7 to 3.4 min each on 16 vCPUs (AMD EPYC).", "Of these, the runs added for the analysis of the shells (methods run: r²SCAN+U) used 43 vCPU-minutes.", "Of these, the runs added for the analysis of the band edges (methods run: r²SCAN+U) used 54 vCPU-minutes.", "A calculation may also rest on runs that weren't added for it."]}}